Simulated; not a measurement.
{"formula": "Fe3Co5", "space_group": "P4/mmm", "property": "optical response and colour of a metal", "method": {"name": "r²SCAN", "program": "dft", "known_error": "In our tests on 21 metals, its reflectance near 633 nm missed the measured one by 4 percentage points in the median, but by 19 to 28 in copper, TiN and AuAl₂, and in an earlier test by 38 in VN."}, "notes": ["The spectrum is that of independent particles, without local fields or spin–orbit coupling. The free electrons' damping isn't calculated, but taken as 0.1 eV. The transitions between bands are smeared by 0.1 eV, and their lifetimes, which would smooth peaks and dips, are left out.", "A reflectance is a flat surface's at normal incidence, and the colour is that of its mirror reflection in daylight. They and ε are means over polarisations. The film is free-standing and has that mean ε, and the sunlight is AM1.5G. The sphere is far smaller than the wavelength, and a value for a range is a mean over photon energy. The dip is the lowest clear local minimum from 390 to 750 nm, and its place is only rough.", "These are the figures of the magnetic order that is given, and can change much with that order. The plasma energy and colour can be far off if the moments are false.", "The lowest plasmon is taken as the first energy at which ε₁ rises through zero with an ε₂ under 2, or under 5 if that zero is sharp. The strongest peak of energy loss can lie far higher. Over 8 eV ε₁ often grazes zero, so the plasmon can be many eV wide, and another zero could have counted. Its energy hasn't been tested against measurement.", "The remaining notes are on the crystal's structure and ground state.", "r²SCAN puts the magnetic metals Cr, Fe and Co too low in energy beside many of their compounds, so one that has been made can seem unstable, most of all where that element is among its competing phases.", "r²SCAN can give a metal moments that are too large, or that the real one lacks, and can choose the wrong order."], "values": {"unscreened_plasma_energy_of_free_electrons_eV": 7.31, "least_unscreened_plasma_energy_over_polarisations_eV": 7.24, "polarisation_of_plasmon_and_onset": "none, as they are those of the mean ε", "lowest_plasmon_eV": 8.8, "interband_onset_eV": null, "reflectance_percent": {"450 nm": 49, "550 nm": 50, "633 nm": 53, "650 nm": 54}, "permittivity_at_633_nm": {"ε1": -1.9, "ε2": 17}, "dip_in_reflectance": {"wavelength_nm": 450, "reflectance_percent": 49}, "interband_ε2": {"0.5 eV": 18, "0.75 eV": 14, "1 eV": 14, "1.25 eV": 10, "1.5 eV": 13, "2 eV": 16, "3 eV": 20, "5 eV": 4.4}, "plasmonic_quality_−ε1/ε2_at_633_nm": 0.11, "colour_CIELAB": {"L*": 77, "a*": 1, "b*": 2, "C*": 2}, "sunlight_absorbed_by_an_opaque_piece_percent": 35, "daylight_through_a_10_nm_film_percent": 26, "width_of_hyperbolic_range_eV": 0.0, "absorption_of_a_small_sphere_in_water_um2_per_um3": {"400 to 700 nm": 14, "700 to 1350 nm": 6.3}, "mean_interband_ε2_from_800_to_2500_nm": 13}, "structure": {"cell": {"a": 5.65, "c": 2.832}, "sites": [["Fe", "1a", 0, 0, 0], ["Fe", "2f", 0, 0.5, 0], ["Co", "1c", 0.5, 0.5, 0], ["Co", "4k", 0.2507, 0.2507, 0.5]], "relaxed_in": "r²SCAN", "starting_structure": "a calculated one from the Alexandria database"}, "ground_state": {"method": "r²SCAN", "program": "dft", "energy_above_hull_meV_per_atom": 17, "magnetic_order": "ferromagnetic"}, "notes_on_the_results": {"notes": ["The free electrons' plasma energy is 7.31 eV (7.2 across c and 7.4 along c). The mean ε₁ first rises through zero at 2.19 eV, but with an ε₂ of 16 that is too damped to count as a plasmon. The lowest zero that is sharp, or has little loss, is the plasmon at 8.80 eV.", "Up to 8 eV, the mean ε₂ of the transitions between bands has local peaks of 21 at 3.2 eV and 7.5 at 7.4 eV. It is already over 1 at 0.3 eV, the lowest energy that is looked at, so no onset is given. A clear window, in which it stays under 1 just above the plasmon, is looked for only where the plasmon lies under 5 eV.", "The absorption of a small sphere of it in water has no strong, clear peak between 0.5 and 5 eV, but rises to 107 μm² per μm³ by 5 eV. The sphere's plasmon needs ε₁ near −3.5 and a small ε₂."]}, "run_times": {"this_property": ["r²SCAN single point with independent-particle optics (8 atoms, 980 k-points, 490-point k-mesh for the optics, 150 bands, k·p interpolation between the k-points, spin-polarised): 2.8 min on 4 vCPUs (AMD EPYC)."]}}